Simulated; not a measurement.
{"material": "amorphous SiO₂/largely crystalline HfO₂ with an oxide layer of 75% U and 25% Te", "family": "dipole layers between amorphous silica and largely crystalline hafnia", "design": {"dopant": "Te", "codopant": "U", "share": 75}, "added_cations_1e14_per_cm2": {"Te": 1.81, "U": 5.44}, "method": "Learned potentials made this structure. NEP89 quenched the two films, and PET-MAD relaxed them, and then, with every mass set to 25 u, melted the middle of the stack at 5000 K, held it at 3200 K for 4.5 ps, cooled it to 1400 K in 9 ps and then to 100 K, and relaxed it. r²SCAN at 500 eV (PAW, Γ point, dipole correction) then relaxed it for up to 12 steps, towards 0.12 eV/Å. Atoms tagged 0 stayed where the potentials put them, and those tagged 2 moved as one body. The undoped stacks' and crystalline oxides' values were calculated beforehand in the DFT code, with the same PAW files. A threshold shift is the vacuum step of a blank, which is the same stack with a layer of HfO₂, less this stack's.", "check_against_measurements": "This method missed its check: for six elements, differences between mean shifts were 0.32 V off, where 0.25 was allowed and predicting no change gives 0.44. That supports a large change's direction, and not its size. The other quantities are unchecked. No measured shift was compared for Te. No measured shift was compared for U.", "limits": "There is no silicon channel, gate metal or fixed charge, and the layer was put at the interface by hand. The potentials have no explicit long-range electrostatics. PET-MAD's energies favour large dipoles more than r²SCAN's do, so it probably exaggerates differences between layers. The slab's free faces can set its gap. The melt's height is fixed by an assumed volume for each oxide, which the added thickness mostly repeats.", "note": "This is one small glass. Its step scatters from glass to glass by 0.6 to 1.2 V, depending on the layer, so only the mean of many is a prediction. A state's shares are as the DFT code divides it among the atoms, and another division would give other shares.", "zero_of_the_shifts": "The blank only adds HfO₂ to HfO₂, which should shift nothing, yet its vacuum step lies 0.26 ± 0.05 V from that of the stack with no layer, for an unknown cause. So the zero of these shifts is unsure by about that much, and those from the blank were mostly more negative than the measured ones.", "threshold_shift_of_all_cells_V": {"mean": -0.305, "standard_error": 0.071, "cells": 121, "mean_from_the_stack_with_no_layer": -0.029}, "r2SCAN": {"vacuum_step_hafnia_less_silica_eV": -1.29, "slab_gap_eV": 1.739, "highest_filled_state_shares": {"O": 0.86, "Si": 0.0, "Hf": 0.03, "Te": 0.05, "U": 0.07}, "lowest_empty_state_shares": {"O": 0.11, "Si": 0.0, "Hf": 0.01, "Te": 0.0, "U": 0.88}, "threshold_shift_V": -0.302, "largest_force_left_eV_per_angstrom": 0.087, "dopants": {"Te": {"effective_coordination_number": 3.63, "oxygen_bond_angstrom": 1.947, "share_of_its_oxygens_on_Si": 0.25, "share_of_its_oxygens_on_Hf": 0.62}, "U": {"effective_coordination_number": 4.73, "oxygen_bond_angstrom": 2.049, "share_of_its_oxygens_on_Si": 0.04, "share_of_its_oxygens_on_Hf": 0.54}}, "Si_O_Si_bridges": 46, "oxygens_on_one_Si": 4, "O_O_bonds": 0}, "structure_from_the_learned_potentials": {"cell_angstrom": [10.5, 10.5, 31.0], "elements": "O O O Si O O Si O O Si Si Si O O Si Si O Si O Si O Si Si Si O O Si O Si O O O Si Si O O Si O O Si O O Si O O O O O O O O O O Si O Si Si O O Si O O O O O O O O Si O O O O O O O Hf Hf Hf Hf Hf Hf O Hf O Hf O O O O Hf O Hf O O O Hf O O Hf O O O O O O Hf Hf O O O O Hf Hf O O O O O O O O O O Hf O O O O O Hf Hf Hf Hf O Hf O Hf O O O O O Hf Te O O O O O O U O U O U O O O O O O O U O O O Te U U O O O O", "tags": "100100001000001110111101111100100010100001000010111100110001100001110101211222212111111212221122221122111111212121212111212221212211222212121221111111111111111111111111111111", "positions_angstrom": [[8.379, 8.822, 11.667], [1.394, 6.51, 7.749], [8.62, 4.161, 5.492], [0.348, 6.588, 11.348], [8.257, 10.079, 9.031], [5.277, 7.773, 5.964], [3.845, 8.242, 6.531], [9.301, 0.424, 6.93], [5.215, 8.316, 10.475], [4.896, 7.31, 9.242], [1.675, 0.043, 9.117], [8.517, 4.153, 8.62], [9.757, 8.275, 7.663], [2.667, 0.768, 8.08], [8.494, 10.146, 10.659], [7.009, 2.286, 11.347], [5.694, 2.492, 12.282], [6.628, 7.547, 6.817], [4.174, 6.004, 9.911], [2.76, 0.196, 12.19], [4.049, 2.243, 10.229], [4.779, 8.33, 12.042], [4.367, 3.67, 6.534], [0.768, 10.38, 14.66], [0.307, 6.449, 14.827], [9.762, 5.526, 11.951], [8.345, 4.883, 11.539], [0.354, 7.926, 12.255], [2.022, 5.938, 6.366], [6.277, 7.185, 8.384], [4.063, 9.721, 12.335], [3.202, 4.806, 6.4], [3.911, 0.792, 7.07], [8.727, 9.536, 7.581], [6.536, 2.648, 9.825], [3.847, 7.892, 8.135], [9.856, 9.202, 12.387], [3.892, 2.138, 6.112], [4.679, 3.568, 8.124], [0.535, 7.675, 8.47], [0.061, 2.708, 6.66], [8.159, 3.303, 11.885], [7.195, 4.681, 6.162], [7.486, 8.92, 6.75], [1.434, 8.998, 8.713], [0.747, 5.16, 5.65], [7.508, 0.768, 11.284], [3.81, 9.864, 6.289], [10.467, 7.054, 9.846], [10.047, 10.374, 11.202], [6.048, 8.129, 13.074], [3.167, 1.735, 12.546], [7.202, 4.192, 7.7], [10.064, 4.243, 6.311], [7.041, 5.683, 12.141], [3.395, 5.756, 11.335], [5.148, 2.332, 9.052], [7.341, 6.294, 6.101], [0.371, 0.977, 8.916], [4.158, 2.728, 11.775], [2.237, 0.066, 10.65], [2.702, 7.331, 5.777], [9.688, 4.899, 7.763], [8.979, 2.593, 8.736], [5.714, 4.137, 5.684], [1.794, 5.866, 11.261], [3.803, 4.304, 11.922], [8.243, 4.991, 9.942], [9.943, 1.676, 7.785], [9.9, 9.807, 13.886], [5.21, 1.019, 8.066], [4.584, 1.759, 19.554], [9.927, 0.831, 25.508], [6.356, 2.872, 17.34], [4.7, 9.592, 19.961], [1.177, 3.224, 23.492], [2.93, 4.641, 23.974], [1.177, 1.978, 25.08], [8.183, 7.223, 25.083], [8.044, 3.057, 21.313], [6.429, 4.642, 23.973], [6.427, 0.375, 20.095], [10.04, 10.261, 18.179], [8.062, 8.184, 21.408], [6.377, 1.853, 21.453], [2.926, 0.406, 20.148], [2.749, 7.524, 17.82], [8.189, 8.472, 23.501], [4.514, 4.422, 19.777], [1.179, 5.752, 23.693], [9.93, 9.887, 23.986], [1.181, 8.473, 23.5], [1.317, 3.005, 21.421], [9.941, 7.057, 21.482], [9.933, 8.519, 25.463], [2.929, 8.521, 25.456], [8.178, 1.976, 25.078], [2.927, 3.274, 25.449], [1.178, 9.392, 15.884], [4.379, 3.241, 18.027], [9.928, 3.272, 25.454], [4.678, 0.503, 23.69], [9.924, 9.63, 21.796], [10.358, 2.624, 17.982], [6.505, 9.669, 21.815], [4.631, 8.698, 15.937], [4.65, 8.092, 21.392], [2.875, 5.966, 19.212], [4.68, 5.756, 23.685], [2.9, 9.606, 21.826], [6.426, 3.272, 25.444], [2.957, 4.277, 21.958], [2.927, 9.889, 23.982], [9.985, 0.441, 20.191], [2.934, 6.078, 25.502], [6.435, 4.31, 21.887], [8.181, 0.499, 23.694], [9.851, 4.44, 21.733], [7.797, 4.076, 19.525], [8.363, 1.131, 16.713], [2.928, 0.833, 25.505], [9.788, 7.874, 17.324], [1.176, 0.501, 23.695], [4.676, 3.229, 23.49], [6.428, 9.89, 23.982], [3.045, 1.828, 21.61], [6.43, 6.079, 25.501], [1.333, 4.591, 20.08], [8.184, 3.224, 23.492], [8.181, 5.752, 23.69], [1.102, 8.815, 17.761], [4.671, 3.193, 21.391], [4.677, 1.979, 25.074], [4.682, 7.225, 25.08], [9.929, 6.077, 25.506], [9.93, 4.639, 23.978], [8.184, 1.53, 19.619], [1.18, 7.224, 25.084], [9.867, 1.967, 21.536], [6.431, 8.521, 25.454], [1.244, 1.546, 19.921], [4.68, 8.478, 23.498], [6.426, 0.832, 25.502], [1.233, 8.208, 21.386], [6.362, 6.391, 13.793], [8.114, 9.508, 19.808], [6.254, 10.371, 18.038], [7.763, 9.135, 15.739], [5.438, 5.226, 17.557], [6.365, 7.126, 21.522], [1.231, 9.532, 19.875], [8.215, 9.451, 17.445], [1.77, 10.254, 13.36], [6.56, 5.932, 18.883], [2.903, 7.046, 21.265], [1.215, 3.136, 16.473], [4.68, 7.078, 19.446], [1.989, 3.919, 15.048], [2.952, 10.096, 18.104], [0.432, 5.262, 17.336], [2.863, 4.565, 17.811], [0.994, 7.024, 19.536], [9.507, 3.731, 15.831], [9.593, 5.948, 16.06], [8.122, 5.332, 17.313], [6.557, 7.796, 17.782], [8.056, 6.838, 19.73], [10.162, 5.615, 20.086], [8.317, 2.855, 17.552], [4.588, 8.871, 17.748], [8.008, 6.607, 14.559], [2.998, 2.168, 17.098], [0.691, 1.373, 15.27], [3.91, 6.961, 12.312]]}, "structure_after_r2SCAN": {"cell_angstrom": [10.5, 10.5, 31.0], "elements": "O O O Si O O Si O O Si Si Si O O Si Si O Si O Si O Si Si Si O O Si O Si O O O Si Si O O Si O O Si O O Si O O O O O O O O O O Si O Si Si O O Si O O O O O O O O Si O O O O O O O Hf Hf Hf Hf Hf Hf O Hf O Hf O O O O Hf O Hf O O O Hf O O Hf O O O O O O Hf Hf O O O O Hf Hf O O O O O O O O O O Hf O O O O O Hf Hf Hf Hf O Hf O Hf O O O O O Hf Te O O O O O O U O U O U O O O O O O O U O O O Te U U O O O O", "tags": "100100001000001110111101111100100010100001000010111100110001100001110101211222212111111212221122221122111111212121212111212221212211222212121221111111111111111111111111111111", "positions_angstrom": [[8.346, 8.759, 11.594], [1.394, 6.51, 7.749], [8.62, 4.161, 5.492], [0.325, 6.513, 11.308], [8.257, 10.079, 9.031], [5.277, 7.773, 5.964], [3.845, 8.242, 6.531], [9.301, 0.424, 6.93], [5.199, 8.321, 10.469], [4.896, 7.31, 9.242], [1.675, 0.043, 9.117], [8.517, 4.153, 8.62], [9.757, 8.275, 7.663], [2.667, 0.768, 8.08], [8.474, 10.124, 10.647], [6.998, 2.258, 11.349], [5.684, 2.468, 12.285], [6.628, 7.547, 6.817], [4.175, 5.997, 9.902], [2.786, 0.171, 12.159], [4.045, 2.245, 10.226], [4.772, 8.307, 12.034], [4.367, 3.67, 6.534], [0.766, 10.119, 14.546], [0.264, 6.133, 14.516], [9.704, 5.495, 11.92], [8.28, 4.862, 11.513], [0.35, 7.855, 12.203], [2.022, 5.938, 6.366], [6.277, 7.185, 8.384], [4.101, 9.718, 12.344], [3.202, 4.806, 6.4], [3.911, 0.792, 7.07], [8.727, 9.536, 7.581], [6.538, 2.623, 9.826], [3.847, 7.892, 8.135], [9.824, 9.101, 12.305], [3.892, 2.138, 6.112], [4.679, 3.568, 8.124], [0.535, 7.675, 8.47], [0.061, 2.708, 6.66], [8.15, 3.28, 11.874], [7.195, 4.681, 6.162], [7.486, 8.92, 6.75], [1.434, 8.998, 8.713], [0.747, 5.16, 5.65], [7.508, 0.74, 11.304], [3.81, 9.864, 6.289], [10.453, 7.01, 9.818], [10.033, 10.316, 11.179], [6.042, 8.018, 13.038], [3.163, 1.708, 12.543], [7.202, 4.192, 7.7], [10.064, 4.243, 6.311], [6.925, 5.608, 12.064], [3.374, 5.731, 11.306], [5.148, 2.332, 9.052], [7.341, 6.294, 6.101], [0.371, 0.977, 8.916], [4.152, 2.714, 11.775], [2.267, 0.048, 10.629], [2.702, 7.331, 5.777], [9.688, 4.899, 7.763], [8.979, 2.593, 8.736], [5.714, 4.137, 5.684], [1.769, 5.785, 11.222], [3.808, 4.296, 11.923], [8.205, 4.991, 9.923], [9.943, 1.676, 7.785], [9.855, 9.653, 13.822], [5.21, 1.019, 8.066], [4.644, 1.292, 19.234], [9.919, 0.313, 25.166], [6.353, 2.371, 16.894], [4.686, 9.112, 19.63], [1.17, 2.706, 23.15], [2.922, 4.123, 23.631], [1.169, 1.46, 24.738], [8.175, 6.705, 24.741], [8.023, 2.553, 20.987], [6.421, 4.124, 23.63], [6.406, -0.083, 19.781], [10.06, 9.808, 17.862], [8.095, 7.71, 21.052], [6.366, 1.348, 21.179], [2.918, -0.082, 19.804], [2.753, 7.061, 17.482], [8.181, 7.954, 23.158], [4.485, 3.962, 19.454], [1.171, 5.234, 23.351], [9.922, 9.369, 23.644], [1.173, 7.955, 23.158], [1.317, 2.518, 21.073], [9.969, 6.531, 21.168], [9.925, 8.001, 25.12], [2.921, 8.003, 25.114], [8.171, 1.458, 24.736], [2.919, 2.756, 25.106], [1.225, 9.023, 15.634], [4.472, 2.776, 17.705], [9.92, 2.754, 25.111], [4.67, -0.015, 23.347], [9.91, 9.12, 21.442], [10.194, 2.356, 17.817], [6.493, 9.146, 21.462], [4.697, 7.955, 15.658], [4.658, 7.607, 21.054], [2.877, 5.495, 18.87], [4.672, 5.238, 23.343], [2.896, 9.11, 21.483], [6.418, 2.754, 25.102], [2.95, 3.778, 21.613], [2.919, 9.371, 23.64], [9.972, -0.018, 19.862], [2.926, 5.56, 25.159], [6.422, 3.821, 21.551], [8.173, -0.019, 23.352], [9.852, 3.935, 21.367], [7.656, 3.601, 19.222], [8.342, 0.664, 16.456], [2.92, 0.315, 25.162], [9.787, 7.45, 16.951], [1.168, -0.017, 23.353], [4.668, 2.711, 23.147], [6.42, 9.372, 23.639], [3.042, 1.333, 21.251], [6.422, 5.561, 25.158], [1.354, 4.121, 19.729], [8.176, 2.706, 23.15], [8.173, 5.234, 23.347], [1.11, 8.343, 17.466], [4.668, 2.71, 21.058], [4.669, 1.461, 24.732], [4.674, 6.707, 24.737], [9.921, 5.559, 25.163], [9.922, 4.121, 23.635], [8.153, 1.066, 19.332], [1.172, 6.706, 24.742], [9.876, 1.471, 21.212], [6.423, 8.003, 25.111], [1.242, 1.074, 19.565], [4.672, 7.96, 23.155], [6.418, 0.314, 25.16], [1.236, 7.711, 21.052], [6.206, 6.249, 13.719], [8.121, 9.064, 19.46], [6.212, 9.876, 17.717], [7.705, 8.744, 15.46], [5.525, 4.762, 17.292], [6.385, 6.623, 21.059], [1.235, 9.056, 19.549], [8.217, 9.048, 17.14], [1.747, 10.164, 13.251], [6.613, 5.496, 18.636], [2.912, 6.562, 20.912], [1.292, 2.803, 16.306], [4.663, 6.63, 19.075], [1.973, 3.531, 14.808], [2.979, 9.612, 17.769], [0.552, 4.895, 16.942], [2.956, 4.127, 17.433], [0.984, 6.548, 19.196], [9.505, 3.327, 15.553], [9.587, 5.539, 15.733], [8.162, 4.851, 17.074], [6.585, 7.326, 17.511], [8.182, 6.427, 19.367], [10.167, 5.119, 19.744], [8.307, 2.471, 17.194], [4.599, 8.35, 17.442], [7.863, 6.268, 14.477], [3.045, 1.731, 16.831], [0.673, 1.059, 15.26], [3.851, 6.962, 12.28]]}, "run_times": ["melt and quench of 2 cells with the learned potential PET-MAD, 64 runs (174 atoms): 2,227 to 6,177 s each on 4 vCPUs (AMD EPYC, Intel Xeon).", "r²SCAN relaxation, 127 runs (174 atoms): 573 to 6,241 s each on 16 vCPUs (AMD EPYC, Intel Xeon).", "HSE06 single point, 4 runs (174 atoms): 844 to 1,177 s each on 16 vCPUs (AMD EPYC)."]}